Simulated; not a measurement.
{"formula": "Ca2NiZn2", "space_group": "C2/m", "property": "relaxed structure and formation energy", "method": {"name": "r²SCAN", "program": "dft", "known_error": "On alloys and other crystals with few anions or none in our tests, it missed measured formation enthalpies by 0.05 eV per atom and volumes by 1.5% on average. Its competing phases and elements may have used any of our builds. Put on one zero, their energies agreed within 0.13 meV per atom in nine of ten, but about one magnetic run in fifty ended in another state."}, "notes": ["A learned potential took the relaxation's first steps, and DFT finished it. No distortion of lower symmetry was looked for, except any that an order of spins or orbitals brings, so the crystal may be unstable against one.", "The hull is built from a list of measured and predicted phases of these elements, in the same method. Most of those were relaxed by a learned potential and then loosely by DFT, which in a few left the potential's cell as it was.", "In our tests the cohesive energies of 22 transition metals missed by 0.4 eV per atom on average, and a compound carries its elements' errors in proportion.", "The states at the Fermi level are averaged over about 0.1 eV.", "A label such as Ca1 counts that element's sites, in the structure's order.", "The formation energy is relative to fcc Ca, ferromagnetic fcc Ni and hcp Zn.", "Our list of phases has no other structure of this formula, so none was compared."], "values": {"formation_energy_eV_per_atom": -0.236, "energy_above_hull_meV_per_atom": 11, "cohesive_energy_eV_per_atom": 2.59, "band_gap_eV": 0.0, "states_at_fermi_level_per_eV_per_atom": 0.62, "unenhanced_sommerfeld_coefficient_mJ_per_K2_per_mol_of_atoms": 1.47, "density_g_per_cm3": 4.13, "volume_Å3_per_atom": 21.65, "magnetic_order": "none", "dimensions_of_bonding": 3, "is_polar": false, "nearest_neighbours_Å": {"Ni–Zn": 2.43, "Ca–Zn": 2.98, "Ca–Ni": 3.02}, "neighbours": {"Ca1": "3 Ni (2 at 3.03 and 1 at 3.14 Å), 7 Zn at 3.08 to 3.38 Å and 4 Ca (1 at 3.46, 2 at 3.70 and 1 at 3.77 Å) [1 more Ni at 3.76 Å]", "Ca2": "6 Zn at 2.98 to 3.29 Å, 2 Ni at 3.02 Å and 5 Ca (2 at 3.70, 1 at 3.77 and 2 at 3.84 Å)", "Ni": "4 Zn (2 at 2.43, 1 at 2.45 and 1 at 2.47 Å) and 5 Ca (2 at 3.02, 2 at 3.03 and 1 at 3.14 Å)", "Zn1": "3 Ni (2 at 2.43 and 1 at 2.47 Å), 2 Zn at 2.90 Å and 6 Ca at 3.08 to 3.38 Å", "Zn2": "1 Ni at 2.45 Å, 1 Zn at 2.58 Å (Ni–Zn–Zn 122°) and 7 Ca at 2.98 to 3.29 Å"}, "shortest_distances_of_other_pairs_Å": {"Ni–Ni": 3.96}, "lowest_mixture_of_other_formulas": [{"formula": "Ca3NiZn2", "space_group": "Pnma", "share_of_atoms": 0.499, "formation_energy_eV_per_atom": -0.213, "structure_is_from": "Alexandria"}, {"formula": "Ca2Ni2Zn3", "space_group": "C2/m", "share_of_atoms": 0.397, "formation_energy_eV_per_atom": -0.274, "structure_is_from": "OQMD"}, {"formula": "Ca21Ni2Zn36", "space_group": "Fd-3m", "share_of_atoms": 0.104, "formation_energy_eV_per_atom": -0.302, "structure_is_from": "the Materials Project"}], "energy_above_that_mixture_meV_per_atom": 11}, "structure": {"cell": {"a": 10.733, "b": 4.097, "c": 10.767, "beta": 113.84}, "sites": [["Ca", "4i", 0.005, 0, 0.1628], ["Ca", "4i", 0.1984, 0, 0.6225], ["Ni", "4i", 0.3002, 0, 0.1706], ["Zn", "4i", 0.3082, 0, 0.9443], ["Zn", "4i", 0.4949, 0, 0.6177]], "relaxed_in": "r²SCAN", "before_relaxation": {"source": "a calculated one from the Alexandria database", "space_group": "C2/m", "cell": {"a": 10.86, "b": 4.064, "c": 10.937, "beta": 113.49}, "sites": [["Ca", "4i", 0.0058, 0, 0.1637], ["Ca", "4i", 0.1973, 0, 0.6225], ["Ni", "4i", 0.3029, 0, 0.1746], ["Zn", "4i", 0.3125, 0, 0.9456], ["Zn", "4i", 0.4887, 0, 0.6159]]}}, "notes_on_the_results": {"notes": ["The relaxed crystal is itself among the listed phases, one from Alexandria.", "No lower state came from starting with parallel or opposed spins."]}, "run_times": {"relaxation_and_ground_state": ["The learned potential PET-OMat, first guess at the structure, which DFT may not use (10 atoms): 10 s on 4 vCPUs (AMD EPYC).", "r²SCAN single point, 4 runs (10 atoms): from 16 s (200 k-points, light settings) to 21 s (180 k-points, light settings) on 4 vCPUs (AMD EPYC), summing to 74 s.", "r²SCAN single point, 9 runs: from 13 s (10 atoms, 180 k-points, spin-polarised, light settings) to 23 s (20 atoms, 100 k-points, spin-polarised, light settings) on 16 vCPUs (AMD EPYC), summing to 2.6 min.", "r²SCAN relaxation (10 atoms, 200 k-points, 5 steps): 15 s on 16 vCPUs (AMD EPYC).", "r²SCAN single point with band energies (10 atoms, 240 k-points, bands at 283 k-points): 20 s on 16 vCPUs (AMD EPYC).", "Together these used 56 vCPU-minutes."]}}